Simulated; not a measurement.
{"formula": "CdSnP2", "space_group": "I-42d", "property": "piezoelectric response", "method": {"name": "r²SCAN+rVV10, from the Berry phases and stresses of strained cells, the Born charges and the vibrations at Γ, at 0 K, with the response to a field in r²SCAN", "program": "dft", "known_error": "In our tests of r²SCAN on three crystals like wurtzite, d₃₃ was 2 to 20% from the measured one, and a soft crystal's coefficients, or those whose electrons' and atoms' parts largely cancel, can be much further off."}, "notes": ["The coefficients are the independent ones of one domain, in Voigt's notation, with x along a and y in the plane of a and b. e is for a held strain, and d for a free crystal.", "The values leave out spin–orbit coupling."], "caution": "Some of these results are doubtful; see the notes after them.", "structure": {"cell": {"a": 5.911, "c": 11.551}, "sites": [["Cd", "4a", 0, 0, 0], ["Sn", "4b", 0, 0, 0.5], ["P", "8d", 0.2571, 0.25, 0.125]], "relaxed_in": "r²SCAN+rVV10", "starting_structure": "a calculated one from the Materials Project"}, "values": {"largest_longitudinal_e_C_per_m2": 0.12, "largest_longitudinal_d_pC_per_N": 1.4, "largest_shear_d_pC_per_N": 2.9, "size_of_hydrostatic_d_pC_per_N": 0.0, "largest_longitudinal_g_mV_m_per_N": 11.6, "largest_thickness_coupling_k2_percent": 0.1, "largest_shear_thickness_coupling_k2_percent": 0.3, "largest_clamped_film_e31f_C_per_m2": 0.13, "largest_harvesting_figure_GPa": 0.1, "e_C_per_m2": {"e14": 0.13, "e36": 0.05}, "d_pC_per_N": {"d14": 2.9, "d36": 1.2}, "elastic_constants_GPa": {"C11": 94.5, "C12": 53.9, "C13": 55.1, "C33": 92.2, "C44": 42.8, "C66": 41.7}}, "ground_state": {"method": "r²SCAN+rVV10", "program": "dft", "energy_above_hull_meV_per_atom": 0, "magnetic_order": "none"}, "notes_on_the_results": {"notes": ["The longitudinal e is largest in size along (x, y, z) = (0.58, 0.58, 0.58), at +0.12 C/m². Of that, −0.80 comes from the electrons with the atoms held, and +0.92 from the atoms' shifts.", "A plate's most nearly longitudinal thickness vibration has a coupling k² of up to 0.1%, with the plate's normal along (x, y, z) = (0.58, 0.58, 0.56). Along it, the static permittivity with the cell held is 13.3, and the stiffness against stretching is 124 GPa. A shear thickness vibration's k² is up to 0.3%, with the normal along the lattice's [110].", "In a film that its substrate holds in the plane, the transverse coefficient e₃₁,f, which is the charge on its faces for a stretch in the plane, is up to 0.13 C/m² in size, with the film's normal along a. The harvesting figure e₃₁,f²/ε is up to 0.1 GPa, with the normal along a, where the film's relative permittivity is 13.2.", "In size, the largest longitudinal d is 1.4 pC/N, along (x, y, z) = (0.58, 0.58, 0.58). The largest voltage coefficient g of a plate with electrodes on its faces, which is d over the free crystal's permittivity, both along its normal, is 11.6 mV m/N, along (x, y, z) = (0.58, 0.58, 0.57). The largest shear coefficient of any cut is 2.9 pC/N in size, with the field along a, and the shear in the plane normal to the field. The crystal isn't polar, so an equal pressure on all sides gives no polarisation.", "The electrons' and the atoms' parts largely cancel, so e and the figures that follow from it are rough.", "The remaining notes are on the crystal's structure and ground state.", "At its size, the gap in r²SCAN+rVV10 is typically 20 to 40% too narrow, by our tests, and can be under half the real one."]}, "run_times": {"this_property": ["r²SCAN+rVV10 finite-difference Γ-point phonons with their ground state (8 atoms, 147 k-points): 1.7 min on 16 vCPUs (AMD EPYC).", "r²SCAN DFPT permittivity and Born charges with their ground state, 2 runs (8 atoms): 2.6 min (147 k-points, 256-point k-mesh for the field's response in a reduced basis) and 11 min (432 k-points, 1,512-point k-mesh for the field's response in a reduced basis) on 16 vCPUs (Intel Xeon).", "r²SCAN+rVV10 single point with Berry-phase polarisation (8 atoms, 8×8×8 k-mesh): 88 s on 4 vCPUs (Intel Xeon).", "r²SCAN+rVV10 single point with Berry-phase polarisation, 4 runs (8 atoms, 8×8×8 k-mesh): 24 to 38 s each on 16 vCPUs, summing to 2.1 min.", "Together these used 4.9 vCPU-hours."]}}